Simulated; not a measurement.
{"series": "Cd on B's site in different crystals", "what_changes": "the host, in order of its band gap", "about": "These values are gathered from the members' own records, and the series may have further members that aren't given here. A pair of members is compared in the methods that have both. The methods disagree on it if two put it in opposite orders, each by more than any stated margin, and it's otherwise too close to tell if one is within that margin. Signs are counted likewise. A percentage is null where the mean size is within the margin. Agreement between methods doesn't show that they're right.", "quantities": [{"quantity": "the donor level, at which it stops being positive, in eV below the conduction-band bottom", "methods_and_checks": ["Each member is one guest atom in a supercell at one k-point, corrected for the cell's size, and usually by a larger cell in r²SCAN, which in narrow gaps has four. With VASP its structures were searched for in PBEsol and relaxed in r²SCAN, with rVV10 where that is named. The hybrids HSE06 and DD-RSH-CAM, in our DFT code, start mainly from those and from each other's, and r²SCAN's levels are set against HSE06's band edges, so the three aren't independent. Spin–orbit coupling is left out. Where an element has several sites, members may be on different ones. A value that isn't settled is left out, and the members' own records have further doubts. On 104 measured levels r²SCAN was 14% of the gap off on average, which passed our mark. It missed on 3d metals on a site and in Ge. On 105 measured levels HSE06 was 13% of the gap off on average, which passed our mark. It missed on 3d metals on a site, on interstitials and in Ge. On 98 measured levels DD-RSH-CAM was 16% of the gap off on average, which passed our mark. It missed on 3d metals on a site, on interstitials, in Ge, on single acceptors, on interstitial hydrogen and on 3d metals. The tests of the method as it's run here weren't blind: the calculation, and our rules for which values count, were refined after results on those cases had been seen, though nothing was fitted to them. In earlier blind tests against measurement, all three passed our mark on hydrogen and missed it on single donors, and r²SCAN passed it on 3d metals and missed it on single acceptors. A level in the gap is never negative, so the tally of signs says nothing here."], "members": [{"member": "BAs (F-43m)", "note": "None is counted, though there may be one, in r²SCAN.", "HSE06": 1.73, "DD-RSH-CAM": 1.61}, {"member": "BP (F-43m)", "r²SCAN": 1.54, "HSE06": 1.75, "DD-RSH-CAM": 1.65}, {"member": "Al7BN8 (Cm)", "note": "None was found in r²SCAN.", "HSE06": 5.04, "DD-RSH-CAM": 5.37}], "agreement": {"margin": 0.05, "all methods": {"on_each_member's_sign": {"agree": 3, "disagree": 0}, "on_each_pair's_order": {"agree": 2, "disagree": 0, "too_close_to_tell": 1}}, "DD-RSH-CAM against HSE06": {"on_each_member's_sign": {"agree": 3, "disagree": 0}, "on_each_pair's_order": {"agree": 2, "disagree": 0, "too_close_to_tell": 1}, "mean_difference": 0.0367, "mean_absolute_difference_as_percent_of_the_mean_size": 6.5, "mean_absolute_difference_in_changes_between_members_as_percent_of_their_mean_size": 13.6}}}, {"quantity": "the acceptor level, at which it turns negative, in eV above the valence-band top", "methods_and_checks": ["Each member is one guest atom in a supercell at one k-point, corrected for the cell's size, and usually by a larger cell in r²SCAN, which in narrow gaps has four. With VASP its structures were searched for in PBEsol and relaxed in r²SCAN, with rVV10 where that is named. The hybrids HSE06 and DD-RSH-CAM, in our DFT code, start mainly from those and from each other's, and r²SCAN's levels are set against HSE06's band edges, so the three aren't independent. Spin–orbit coupling is left out. Where an element has several sites, members may be on different ones. A value that isn't settled is left out, and the members' own records have further doubts. On 104 measured levels r²SCAN was 14% of the gap off on average, which passed our mark. It missed on 3d metals on a site and in Ge. On 105 measured levels HSE06 was 13% of the gap off on average, which passed our mark. It missed on 3d metals on a site, on interstitials and in Ge. On 98 measured levels DD-RSH-CAM was 16% of the gap off on average, which passed our mark. It missed on 3d metals on a site, on interstitials, in Ge, on single acceptors, on interstitial hydrogen and on 3d metals. The tests of the method as it's run here weren't blind: the calculation, and our rules for which values count, were refined after results on those cases had been seen, though nothing was fitted to them. In earlier blind tests against measurement, all three passed our mark on hydrogen and missed it on single donors, and r²SCAN passed it on 3d metals and missed it on single acceptors. A level in the gap is never negative, so the tally of signs says nothing here."], "members": [{"member": "BAs (F-43m)", "r²SCAN": 0.65, "HSE06": 0.5, "DD-RSH-CAM": 0.57}, {"member": "BP (F-43m)", "r²SCAN": 0.93, "HSE06": 0.73, "DD-RSH-CAM": 0.81}, {"member": "Al7BN8 (Cm)", "r²SCAN": 1.01, "HSE06": 0.66, "DD-RSH-CAM": 1.22}], "agreement": {"margin": 0.05, "all methods": {"on_each_member's_sign": {"agree": 3, "disagree": 0}, "on_each_pair's_order": {"agree": 2, "disagree": 1}}, "HSE06 against r²SCAN": {"on_each_member's_sign": {"agree": 3, "disagree": 0}, "on_each_pair's_order": {"agree": 2, "disagree": 1}, "mean_difference": -0.233, "mean_absolute_difference_as_percent_of_the_mean_size": 27.0, "mean_absolute_difference_in_changes_between_members_as_percent_of_their_mean_size": 55.6}, "DD-RSH-CAM against r²SCAN": {"on_each_member's_sign": {"agree": 3, "disagree": 0}, "on_each_pair's_order": {"agree": 3, "disagree": 0}, "mean_difference": 0.00333, "mean_absolute_difference_as_percent_of_the_mean_size": 15.8, "mean_absolute_difference_in_changes_between_members_as_percent_of_their_mean_size": 91.7}}}, {"quantity": "formation energy from the elements at 0 K, with the Fermi level in mid-gap, in eV", "methods_and_checks": ["The guest comes from its element at 0 K, and any atom that it replaces returns to its own, so no compound limits their chemical potentials. The Fermi level is in the middle of HSE06's gap, and each method has its own lowest charge there. The elements have r²SCAN's structures and magnetic orders in each method, but for weak moments and moves worth under 0.05 eV, and any change that r²SCAN found in a larger supercell is added in each. Unless it's noted otherwise, the r²SCAN and rev-vdW-DF2 values are VASP's, shifted by our DFT code's difference from it on single points in r²SCAN. The HSE06 value comes from the same code and supercells as its levels, with no dispersion forces. The rev-vdW-DF2 value comes from single points in VASP on r²SCAN's structures and spins, at each charge within 0.5 eV of the lowest in r²SCAN. HSE06's and rev-vdW-DF2's formation energies haven't been checked against measurements."], "members": [{"member": "BAs (F-43m)", "r²SCAN": 3.62, "HSE06": 3.62, "rev-vdW-DF2": 3.61}, {"member": "BP (F-43m)", "r²SCAN": 5.5, "HSE06": 5.46, "rev-vdW-DF2": 5.28}, {"member": "Al7BN8 (Cm)", "r²SCAN": 1.38, "HSE06": 1.4, "rev-vdW-DF2": 1.71}, {"member": "BN (F-43m)", "note": "The shift of VASP's values is 0.42 eV downwards.", "r²SCAN": 11.32, "HSE06": 11.22, "rev-vdW-DF2": 11.12}], "agreement": {"margin": 0.1, "all methods": {"on_each_member's_sign": {"agree": 4, "disagree": 0}, "on_each_pair's_order": {"agree": 6, "disagree": 0}}, "HSE06 against r²SCAN": {"on_each_member's_sign": {"agree": 4, "disagree": 0}, "on_each_pair's_order": {"agree": 6, "disagree": 0}, "mean_difference": -0.03, "mean_absolute_difference_as_percent_of_the_mean_size": 0.7, "mean_absolute_difference_in_changes_between_members_as_percent_of_their_mean_size": 1.3}, "rev-vdW-DF2 against r²SCAN": {"on_each_member's_sign": {"agree": 4, "disagree": 0}, "on_each_pair's_order": {"agree": 6, "disagree": 0}, "mean_difference": -0.025, "mean_absolute_difference_as_percent_of_the_mean_size": 3.5, "mean_absolute_difference_in_changes_between_members_as_percent_of_their_mean_size": 5.8}}}]}